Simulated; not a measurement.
{"formula": "TbPtSb", "space_group": "F-43m", "property": "point defect", "of": {"defect": "Te on Sb's site"}, "method": {"name": "HSE06 supercell at one k-point, with the atoms held where r²SCAN left them after a search in PBEsol, and corrected for its size", "program": "VASP 6.6.1, with our DFT code for the band gap and the permittivities, and pydefect 0.10.1 for the correction"}, "notes": ["Only the nearest neighbours are listed, so longer bonds may be left out.", "A shallow level's depth isn't the hybrid's own, since the model takes its mass and permittivity from the study in r²SCAN.", "The remaining notes are on the crystal's structure and ground state.", "Tb is calculated as trivalent, with its 4f electrons held in the core, so their moment and levels are left out. Its PAW file is pslibrary's, regenerated with an added f projector that was set by agreement with VASP.", "The ground state's band edges weren't searched for again with spin–orbit coupling, so its gap with that may be too wide. The ground state's two gaps alone don't show whether spin–orbit coupling has inverted the bands.", "With spin–orbit coupling a gap in r²SCAN is usually too narrow, unless the bands are inverted, so it needn't be nearer the real one than the gap without.", "The ground state's values with spin–orbit coupling are our DFT code's without it, plus the changes that VASP finds in r²SCAN, since our DFT code can't add it with our PAW files that hold 4f electrons in the core."], "caution": "Some of these results are doubtful; see the notes after them.", "values": {"host_band_gap_eV": 0.81, "stable_charges": [1, 0], "further_charges_may_be_stable": true, "transition_levels": [{"charges": "+1/0", "above_valence_band_eV": 0.81, "below_conduction_band_eV": 0.0, "kind": "shallow donor"}]}, "structure": {"cell": {"a": 6.59}, "sites": [["Tb", "4a", 0, 0, 0], ["Pt", "4c", 0.25, 0.25, 0.25], ["Sb", "4b", 0.5, 0.5, 0.5]], "relaxed_in": "r²SCAN", "starting_structure": "a calculated one from the Materials Project"}, "ground_state": {"method": "r²SCAN", "program": "our DFT code", "energy_above_hull_meV_per_atom": 0, "magnetic_order_without_4f_moments": "none"}, "notes_on_the_results": {"notes": ["Charges from +1 to −1 were calculated, in a supercell of 48 atoms whose images lie 11.4 Å apart. There, at one mean-value k-point, away from Γ, VASP relaxed ten defect structures with PBEsol, and then, with r²SCAN, the best at each charge that the defect held. A relaxation stops, often at its first step in the second functional, once it is predicted to gain under 4 meV more in the first or 8 meV in the second, and that gain is counted. One that runs out of steps may have up to 50 meV left. The size correction (after Kumagai and Oba) uses a static permittivity of 19.3. Across a direct gap of only 0.47 eV that permittivity may be too large, and so the correction too small.", "VASP then ran HSE06 on two of the defect's structures and on the perfect cell, with the atoms held. Those are the states that were stable in r²SCAN or might become so, and the hybrid hasn't tested any other charge. The valence-band top is the perfect cell's highest level, moved by r²SCAN's step from its k-point to the true top, and the gap of 0.8 eV is HSE06's by our DFT code. These values leave out spin–orbit coupling, which narrows the ground state's gap by 0.24 eV. The 4f electrons of Tb are held in the core, so any band edge, level or trapping that they would bring is left out.", "As the Fermi level rises through the gap, the defect's charge goes from +1 to 0. (+1/0) is shallow: no deeper state of its electron was found, and a hydrogen-like model with a calculated band mass of 0.097 free-electron masses binds it by under 0.01 eV. No negative state was found to be stable in the gap.", "Counting from the valence-band top, the study from r²SCAN's energies, in the same gap, has (+1/0) shallow, under 0.01 eV from the conduction-band bottom by a hydrogen-like model.", "At a charge of +1, it has 4 Pt at 2.90 Å and 6 Tb at 3.31 Å, where Sb had 4 Pt at 2.85 Å and 6 Tb at 3.29 Å.", "In HSE06 some of the charge is in a band at a charge of 0, so that state is left out.", "This method can miss carriers that trap themselves on low-spin Co in its oxides, so it may miss one on Pt here, and a shallow level may in truth be deep. At a charge of −1 the extra electrons spread widely from each of the search's usual starting structures that settled in PBEsol, whose conduction band lies too low. So four distorted starting structures were relaxed again at a k-point where that band lies 0.45 eV higher. None gave a settled structure with those electrons localised in the gap. A DX centre isn't ruled out.", "These further numbers aren't settled. A state at a charge of 0 isn't counted, since some of the charge is in a band. If it is counted, then by HSE06's own states, at +1 and 0, (+1/0) lies 0.06 eV below the conduction-band bottom. The energy of so spread an electron depends on the cell. At its one k-point, the perfect crystal's lowest empty level lies 0.19 eV above the conduction-band bottom, and the electron gains up to 0.11 eV by exchange with itself.", "The remaining notes are on the crystal's structure and ground state.", "Without spin–orbit coupling, a narrow gap in r²SCAN of a compound of Sb, Te, Hg or Tl can be too wide as well as too narrow."], "on_the_method": {"known_error": "Twenty donors' levels were 0.13 eV from measured ones on average, but the eight deeper than 0.1 eV were 0.3 off and the worst 1.2."}}, "run_times": {"this_property": ["Our DFT code, r²SCAN single point (3 atoms, 5×5×5 k-mesh): 4 s on 4 vCPUs (Intel Xeon).", "Our DFT code, HSE06 single point (3 atoms, 6×6×6 k-mesh): 20 s on 16 vCPUs (Intel Xeon).", "Our DFT code, r²SCAN single point with band energies (3 atoms, 7×7×7 k-mesh, bands at 4 k-points): 6 s on 4 vCPUs (Intel Xeon).", "Our DFT code, r²SCAN DFPT Γ-point phonons, permittivity and Born charges with their ground state (3 atoms, 8×8×8 k-mesh, 10×10×10 non-uniform k-mesh for the field's response in a reduced basis): 2.0 min on 4 vCPUs (AMD EPYC).", "pydefect, finite-size charge corrections, 10 runs: 2 s each on 4 vCPUs (AMD EPYC), summing to 20 s.", "Its runs, timed or not, include those on the perfect crystal, and the semilocal search for the defect's structures."]}}